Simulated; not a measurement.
{"property": "XPS core-level shifts at a defect", "host": "β-Ga₂O₃", "formula": "Ga2O3", "space_group": "C2/m", "defect": "S on a site of O next to an interstitial Li", "symbol": "S_O–Li_i(+1)", "charge": 1, "series": ["Core-level shifts of S in β-Ga₂O₃", "Core-level shifts of Li in β-Ga₂O₃", "Core-level shifts of the host's atoms around a guest on a site of O next to an interstitial Li in β-Ga₂O₃"], "method": "Every value is calculated by DFT, and not measured, in the plane-wave PAW program VASP 6.6.1. The cell has 170 sites, on a lattice from r²SCAN in our DFT code, with one mean-value k-point, a cutoff of 410 eV, a finer grid for the density than usual and the PAW files Ga_d_GW, Li_GW, O and S_GW. The start is the lowest state of this charge in an earlier search of many sites, shapes and spins, in r²SCAN and HSE06. Its relaxation is in the meta-GGA r²SCAN, as a closed shell. That state's bonds, charges and core levels are used to choose at most three atoms, within 5.5 Å of the defect. On that structure, r²SCAN, the screened hybrid HSE06 and the GGA PBEsol give each one's binding energy as the difference of two total energies (ΔSCF), without and with a whole core hole. Its electron leaves the cell, the valence electrons relax, and the atoms and the other core electrons are held. The hole has no spin, and there is no spin–orbit coupling. Such an energy holds a constant of the PAW file, so only its shift is given, from a reference in the same supercell. Our own code aligns each cell with the perfect one by its far atoms' core levels, and takes out the potential of a charged defect's images, as Kumagai and Oba's point charges (Phys. Rev. B 89, 195205) in the crystal's calculated static permittivity. Bader charges are from critic2, with the smooth valence density summed in the whole density's basins, so they can differ from all-electron ones. The warm-ups start from neutral atoms' density, which in a charged cell draws a harmless warning from VASP's mixer (BRMIX).", "definitions": "A positive shift is to a higher binding energy. It's that between two peaks of one sample, with one Fermi level, in the limit of few defects. A defect that moves the Fermi level also moves all the peaks together, which isn't counted. A charged defect's own potential is counted, with no screening by free carriers or by a nearby defect of the other sign. The initial-state part is from the Kohn–Sham core level in the ground state, and the screening part is the rest, which is negative where the electrons screen the hole better than at the reference. The final state is the one that an SCF with a closed shell reached, and there are no satellites, widths or intensities. Few atoms lie beside a dilute defect, so a shift doesn't show that its peak could be seen. A small v is a vacancy.", "lab_check": "This method missed its lab check, whose mark was a mean miss of 25%. On 36 shifts of a host's atom with one or two known bonds changed, r²SCAN's mean miss was 0.63 eV, or 56% of the measured shifts' mean size (59% in HSE06 and 52% in PBEsol). Of the 34 that were measured at 0.3 eV or more, it gave 33 the right sign and 1 almost no shift, but it gave the smaller shift of Si–H in silicon the wrong sign. All are lines of O, C, Si, Ge or As, so no metal's line was checked, and none was measured at a lone defect in a bulk crystal. They are of the same bond at a surface, at an interface or in a film, where its strain, screening and charge differ. Our shift was too large in 13 of the 14 where our defect was charged (mostly O–H), and too small in 15 of the 22 where it was neutral. On 6 shifts between two forms of a guest, mostly in heavily doped or implanted samples, r²SCAN's mean miss was 2.55 eV (89%), with every sign right. Most of that miss is from two shifts in SiO₂ between forms of opposite charge, which it made about 2.5 times too large.", "known_error": "In our tests in r²SCAN, a cell about twice as large moved 35 shifts at 16 charged defects by a mean 0.02 eV (1.5% of their mean size) and at most 0.08, and 12 shifts at 6 neutral ones by a mean 0.04 eV (6%) and at most 0.15, at a deep defect in silicon. A cutoff of 600 eV with harder PAW files for the light elements moved 20 shifts by a mean 0.01 eV (0.7%). Like atoms' core levels in the perfect cells differ by up to 0.04 eV, and mostly by under 0.01, so a shift of under 0.1 eV means little. Searching 61 defects again, with three times the random moves, found a lower state at 7 of their 183 stable charges (4%).", "notes": ["In our tests on a few gas molecules, the frozen core of this PAW file for S made S 2p shifts about 6% larger than all-electron ΔSCF's in PySCF."], "lines": [{"line": "S 2p", "atom": "S1", "which": "the defect's own S", "neighbours_in_r²SCAN": "3 Ga at 2.17 to 2.29 Å and 1 O at 2.81 Å", "Bader_charge_in_r²SCAN_e": -0.97, "against": "the line of S_O(0) in the same crystal", "shift_eV": {"r²SCAN": 0.34, "HSE06": 0.35, "PBEsol": 0.34}, "agreement_between_methods": "The three methods agree on the sign. They span 0.01 eV, or 3% of their mean size.", "parts_in_r²SCAN_eV": {"initial_state": 0.34, "screening": 0.0}, "alignment_and_images_included_in_r²SCAN_eV": 0.3, "reference_sites_in_r²SCAN": [{"neighbours": "3 Ga at 2.18 to 2.28 Å", "Bader_charge_e": -0.97}]}, {"line": "Li 1s", "atom": "Li2", "which": "the defect's own Li", "neighbours_in_r²SCAN": "4 O at 1.77 to 2.18 Å and 3 Ga at 2.29 to 2.61 Å", "Bader_charge_in_r²SCAN_e": 0.82, "against": "the line of Li_Ga(-2) in the same crystal", "shift_eV": {"r²SCAN": 2.17, "HSE06": 2.17, "PBEsol": 2.05}, "agreement_between_methods": "The three methods agree on the sign. They span 0.12 eV, or 6% of their mean size.", "parts_in_r²SCAN_eV": {"initial_state": 2.65, "screening": -0.48}, "alignment_and_images_included_in_r²SCAN_eV": 1.06, "reference_sites_in_r²SCAN": [{"neighbours": "6 O at 1.98 to 2.26 Å", "Bader_charge_e": 0.87}]}, {"line": "Ga 2p", "atom": "Ga6", "which": "the Ga whose bonds the defect changes most, or one of several such, which is on or near a site of its own, 2.2 Å from the nearest part of the defect", "neighbours_in_r²SCAN": "3 O at 1.82 to 1.85 Å and 1 S at 2.17 Å", "Bader_charge_in_r²SCAN_e": 1.78, "against": "the line of Ga on the same kind of site in the perfect crystal", "shift_eV": {"r²SCAN": 0.37, "HSE06": 0.36, "PBEsol": 0.36}, "shift_from_the_mean_line_of_all_its_sites_eV": {"r²SCAN": 0.42, "HSE06": 0.41, "PBEsol": 0.43}, "agreement_between_methods": "The three methods agree on the sign. They span 0.01 eV, or 3% of their mean size.", "parts_in_r²SCAN_eV": {"initial_state": 0.65, "screening": -0.28}, "alignment_and_images_included_in_r²SCAN_eV": 0.37, "reference_sites_in_r²SCAN": [{"is_this_atom's": true, "share": 0.5, "neighbours": "4 O at 1.84 to 1.87 Å", "Bader_charge_e": 1.91, "shift_from_the_mean_eV": 0.04}, {"share": 0.5, "neighbours": "6 O at 1.94 to 2.08 Å", "Bader_charge_e": 2.0, "shift_from_the_mean_eV": -0.04}]}], "structure_in_r²SCAN": {"shape": "One S lies 0.44 Å from a 3-fold site of O, with 3 Ga at 2.17 to 2.29 Å and 1 O at 2.81 Å. One Li lies between the sites, with 4 O at 1.77 to 2.18 Å and 3 Ga at 2.29 to 2.61 Å. Those two atoms are 3.26 Å apart. The site of O that holds S is of kind 3 of 3, which has 3 Ga at 1.84 to 1.94 Å in the perfect crystal.", "largest_force_eV_per_Å": 0.02, "triplet_above_the_closed_shell_at_this_structure_and_k_point_eV": 3.49, "nearest_and_most_shifted_atoms": {"columns": "atom, x, y and z (Å from the defect's middle), Bader charge (e), and initial-state shift (eV; Ga 2p, Li 1s, O 1s and S 2p) from its own site in the perfect crystal, or for one of the defect's own atoms from its reference", "rows": ["S1 -0.499 -1.504 0.373 -0.97 +0.34", "Li2 0.500 1.504 -0.373 +0.82 +2.65", "O3 -1.071 1.580 0.431 -1.35 +0.53", "O4 1.557 2.983 -0.709 -1.33 +0.50", "O5 1.635 0.088 -0.741 -1.33 +0.48", "Ga6 -1.489 -1.541 -1.563 +1.78 +0.65", "O7 -0.068 1.509 -2.480 -1.33 +0.35", "Ga8 -1.339 0.086 1.759 +1.89 +0.60", "Ga9 2.051 1.517 -2.061 +1.97 +0.61", "Ga10 -1.295 -3.152 1.756 +1.90 +0.48", "Ga11 -1.620 1.531 -1.381 +1.88 +0.68", "Ga12 2.025 -0.024 1.099 +1.89 +0.51", "Ga13 2.046 3.076 1.090 +1.89 +0.43", "O14 0.657 0.087 2.385 -1.31 +0.21", "O15 1.580 -3.059 -0.762 -1.29 +0.18", "O16 0.640 -3.101 2.427 -1.30 +0.17", "O17 -2.493 -0.023 -1.673 -1.28 +0.57", "Ga18 1.869 -1.522 -1.900 +2.00 +0.52", "O19 2.023 3.022 -3.302 -1.30 +0.54"]}, "references": {"Li_Ga(-2)": "One Li lies on a 6-fold site of Ga, with 6 O at 1.98 to 2.26 Å. The site of Ga that holds Li is of kind 2 of 2, which has 6 O at 1.94 to 2.07 Å in the perfect crystal.", "S_O(0)": "One S lies 0.43 Å from a 3-fold site of O, with 3 Ga at 2.18 to 2.28 Å. The site of O that holds S is of kind 3 of 3, which has 3 Ga at 1.84 to 1.94 Å in the perfect crystal."}, "primitive_cell_Å": ["0.0000 3.0398 0.0000", "-1.3888 0.0000 5.6410", "6.1283 -1.5199 0.0022"], "supercell_matrix": [[-2, -2, -1], [-4, 1, 0], [1, -1, -2]], "nearest_image_Å": 12.6}, "run_times": ["r²SCAN relaxation in VASP, with core levels and a triplet's single point, 3 runs (170 to 171 atoms): 1,319 to 2,253 s each on 16 vCPUs (AMD EPYC).", "r²SCAN relaxation of the perfect cell in VASP, with core levels (170 atoms): 1,010 s on 16 vCPUs (AMD EPYC).", "r²SCAN single point in VASP, and its Bader charges in critic2, 4 runs (170 to 171 atoms): 604 to 755 s each on 16 vCPUs (AMD EPYC).", "r²SCAN single points without a core hole and with each, in VASP, from a semilocal warm-up, 5 runs (170 to 171 atoms): 945 to 2,180 s each on 16 vCPUs (AMD EPYC, Intel Xeon).", "HSE06 single point without a core hole, in VASP, from a semilocal warm-up, 4 runs (170 to 171 atoms): 2,408 to 3,912 s each on 16 vCPUs (AMD EPYC, Intel Xeon).", "HSE06 single point with a core hole, in VASP, from a semilocal warm-up, 10 runs (170 to 171 atoms): 2,048 to 3,145 s each on 16 vCPUs (AMD EPYC, Intel Xeon).", "PBEsol single points without a core hole and with each, in VASP, from a semilocal warm-up, 5 runs (170 to 171 atoms): 421 to 1,750 s each on 16 vCPUs (AMD EPYC).", "PBEsol single point without a core hole, in VASP, from a semilocal warm-up (170 atoms): 371 s on 16 vCPUs (AMD EPYC)."]}